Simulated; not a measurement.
{"formula": "Sc2Ru5SiB2", "space_group": "P4/mbm", "property": "Bader charges", "method": {"name": "r²SCAN, with Bader's analysis of the density", "program": "our DFT code", "known_error": "In our tests on over 100 crystals, our DFT code's and VASP's mean charges of an element differed by 0.01 e in the median, and by about 0.3 e at most, in perchlorates, where our DFT code's match a calculation with all the electrons."}, "notes": ["Sites are numbered by element in the order of the structure's list, and are given only where an element's atoms differ by 0.05 e or more.", "A Bader charge is not an oxidation state: in a salt it's usually smaller, and in an alloy it also counts how the atoms share the space.", "Our own script averages the atoms' charges, and gives any maximum of the density on a bond between two like atoms of a non-metal or metalloid to those atoms.", "Electrons between the atoms, as in an electride, count as an atom's unless the density has a maximum there."], "values": {"mean_charges_e": {"Sc": 1.58, "Ru": -0.56, "Si": 0.34, "B": -0.35}, "charges_of_unlike_sites_e": {"Ru1": -0.49, "Ru2": -0.58}, "mean_basin_volumes_Å3": {"Sc": 9.5, "Ru": 16.3, "Si": 11.7, "B": 7.8}}, "structure": {"cell": {"a": 9.245, "c": 2.986}, "sites": [["Sc", "4g", 0.1744, 0.6744, 0], ["Ru", "2c", 0, 0.5, 0.5], ["Ru", "8j", 0.0699, 0.2099, 0.5], ["Si", "2a", 0, 0, 0], ["B", "4g", 0.3751, 0.8751, 0]], "relaxed_in": "r²SCAN", "starting_structure": "a calculated one from the Alexandria database"}, "ground_state": {"method": "r²SCAN", "program": "our DFT code", "energy_above_hull_meV_per_atom": 0, "magnetic_order": "none"}, "run_times": {"this_property": ["Our DFT code, r²SCAN single point with Bader charges (20 atoms, 352 k-points): 26 s on 16 vCPUs (AMD EPYC)."]}}